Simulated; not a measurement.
{"formula": "GdAl2", "space_group": "Fd-3m", "property": "relaxed structure and ground state", "method": {"name": "PBEsol", "program": "dft", "in_general": "The crystal is relaxed with density functional theory in a plane-wave PAW code, using PBEsol, a GGA functional, with spin. DFT starts from a learned potential's guess (PET-MAD or PET-OMat) where that lies near the starting structure, and from the starting structure too where the guess goes far. A few collinear magnetic orders are tried wherever a moment survives, and the relaxation keeps the starting symmetry unless such an order lowers it. All this is at 0 K, for perfectly ordered crystals, without zero-point energy, spin–orbit coupling, a Hubbard U or long-range dispersion forces."}, "values": {"volume_Å3_per_atom": 20.01, "density_g_per_cm3": 5.84, "formation_energy_eV_per_atom": -0.543, "band_gap_eV": 0.0, "magnetic_order": "ferromagnetic", "net_spin_moment_μB_per_formula_unit": 7.39, "largest_atomic_spin_moment_μB": 7.16}, "structure": {"origin_choice": 2, "cell": {"a": 7.831}, "sites": [["Gd", "8a", 0.125, 0.125, 0.125], ["Al", "16d", 0.5, 0.5, 0.5]], "relaxed_in": "PBEsol", "starting_structure": "a calculated one from the Materials Project", "before_relaxation": {"space_group": "Fd-3m", "origin_choice": 2, "cell": {"a": 7.884}, "sites": [["Gd", "8a", 0.125, 0.125, 0.125], ["Al", "16d", 0.5, 0.5, 0.5]]}}, "notes_on_the_results": {"notes": ["Relaxed GdAl₂: space group Fd-3m, 6 atoms in the primitive cell, 20.01 Å³ per atom, 5.84 g/cm³", "Neighbours: Gd has 12 Al at 3.25 Å and 4 Gd at 3.39 Å. Al has 6 Al at 2.77 Å and 6 Gd at 3.25 Å [icosahedron].", "Formation energy: −0.543 eV per atom, from hcp Gd (space group P6_3/mmc, antiferromagnetic in PBEsol, unlike the real metal) and fcc Al (space group Fm-3m).", "Magnetism: ferromagnetic, with a net moment of 7.39 μB per formula unit (μ₀M = 1.435 T). The moments within atomic spheres, whose radii are about 0.4 of each atom's shortest bond and so grow with it, are Gd 7.16 μB.", "This is the lowest state found from six collinear starts. On the structure relaxed from parallel spins, rougher runs with fewer k-points give the states these energies in meV per Gd, by the share of Gd–Gd pairs that are opposed: parallel, 0; 1/4 at 3.39 Å and 7/12 at 6.49 Å, +17.6; 1/4 at 3.39 Å and 3/4 at 6.49 Å, +19.7; all at 3.39 Å and all at 6.49 Å, +28. With each relaxed and with the full k-points, the best other state lies 16.3 meV per Gd higher. The list leaves out further states, from +29 up.", "Band gap (PBEsol): none, so it is a metal. The density of states at the Fermi level, averaged over about 0.1 eV, is 0.52 per eV per atom. Its spin polarisation is 37%, in favour of the minority spin."]}, "run_times": {"this_calculation": ["PBEsol single point, 10 runs (spin-polarised): from 7 s (6 atoms, 4×4×4 k-mesh) to 20 s (12 atoms, 216 k-points, light settings) on 4 vCPUs (AMD EPYC), summing to 1.9 min.", "PBEsol single point, 2 runs (spin-polarised): 6 s (24 atoms, 108 k-points, light settings) and 7 s (12 atoms, 512 k-points) on 16 vCPUs (AMD EPYC).", "PBEsol relaxation (6 atoms, 7×7×7 k-mesh, spin-polarised, 4 steps): 11 s on 4 vCPUs (AMD EPYC).", "PBEsol relaxation (12 atoms, 512 k-points, spin-polarised, 5 steps): 10 s on 16 vCPUs (AMD EPYC).", "PBEsol single point with band energies (6 atoms, 1,024 k-points, bands at 72 k-points, spin-polarised): 17 s on 4 vCPUs (AMD EPYC).", "Together these used 16 vCPU-minutes."]}}